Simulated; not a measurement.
{"material": "amorphous TiZrO₄ on Ge", "family": "amorphous insulators on silicon, germanium and other cubic channels", "design": {"channel": "Ge", "host": "Ti", "guest": "Zr", "share": 0.5, "nitrogen": 0}, "what": "one periodic stack of amorphous TiZrO₄ and Ge(001), with two interfaces", "formula": "Ti21Zr21Ge88O100", "method": "A stack is periodic, with two abrupt interfaces on Ge(001), and has no native oxide, interlayer, hydrogen or fixed charge. The insulator has just enough extra anions to take the electrons of the faces' cut bonds. The insulator was melted and quenched between the faces by the learned potential PET-MAD, with every mass set to 25 u, under restraints that keep the channel whole, its back bonds free of anions, the anions apart and the film unpolarised. Then r²SCAN relaxed it for up to about eight steps at one k-point, with the channel's inner planes held, and lined up the two sides by the potentials at their atoms. The insulator's edges are medians over 6 cells of the glass alone, which PET-MAD quenched and r²SCAN relaxed. They are from PBE0 with 1/ε∞ of exact exchange, in one snapshot of PET-MAD's zero-point and 300 K vibrations. The channel's edges are HSE06's at r²SCAN's lattice, with the valence edge raised as spin–orbit coupling raises r²SCAN's. The code is our DFT code, but for the channel's lattice and spin–orbit shift and the glass's ε∞, which are VASP's.", "check_against_measurements": {"summary": "This method failed its check, against internal photoemission from one group on 12 channels and photoemission from seven groups on silicon. Between channels, a change in the insulator's conduction edge over the channel's valence edge was 0.68 eV off (root mean square), where 0.5 was allowed and predicting no change gives 0.70. A change of insulator was 0.69 eV off for electrons, against 0.64, and 0.87 for holes, against 0.92. Without silica, both were about twice as far off as predicting no change. Against internal photoemission, the conduction edges of insulators other than silica lay 0.5 eV too low on silicon, on average, and 0.5 eV too high on germanium. Barriers for holes were 0.7 eV too high on average, and Al₂O₃'s and HfO₂'s on silicon 0.9 to 2.3 eV too high. Nine of the alloy channels weren't compared, SiGe among them. The channel's gap, which the barrier for electrons subtracts, is unchecked, as are the density, the permittivity and the bonds.", "properties": {}}, "caveats": ["The potential feels no long-range field, and it sets where the ions near the interface end up, and so the interface's dipole. Melting eight pairs again in r²SCAN moved their mean barriers by up to 0.7 eV, and the standard errors leave that out.", "A stack has a gap if r²SCAN gives it over 0.3 eV at its one k-point. The others are averaged in, and the mean is unsound if they are the majority.", "By our own rule, a cell is partly crystallised if its cations' strongest Bragg peak is over half a perfect crystal's. Glassy ones have 0.15 to 0.4 of it, and some lie between.", "The hybrid's gaps of these glasses can miss those of real films by about 2 eV either way. Silica's is 9.9 eV against a measured 8.9 (Afanas'ev and Stesmans, 2000)."], "this_stack": {"electron_barrier_ev": 1.217, "hole_barrier_ev": 3.201, "r2scan_gap_at_one_k_point_ev": 0.823}, "mean_of_all_stacks": {"electron_barrier_ev": 1.572, "hole_barrier_ev": 2.846, "percent_with_a_gap": 100.0}, "partly_crystallised": false, "strongest_bragg_peak_of_the_cations": 0.275, "mean_atom_of_the_channel_faces": {"bonds_to_insulator_anions": 2.25, "bonds_to_insulator_cations": 0.0, "bonds_along_the_face": 0.0, "share_with_under_four_bonds": 0.0}, "largest_force_left_ev_angstrom": 0.146, "quench_ps": 13.8, "structure_from_learned_potential": {"lattice_angstrom": [[11.361, 0.0, 0.0], [0.0, 11.361, 0.0], [0.0, 0.0, 30.999]], "sites_fractional": [["Ge", 0.9682, 0.9911, 0.4574], ["Ge", 0.2539, 0.2678, 0.4642], ["Ge", 0.0511, 0.553, 0.454], ["Ge", 0.2537, 0.7615, 0.4518], ["Ge", 0.5099, 0.0251, 0.4552], ["Ge", 0.7302, 0.2589, 0.4694], ["Ge", 0.5143, 0.5271, 0.4635], ["Ge", 0.7384, 0.7695, 0.4625], ["Ge", 0.1381, 0.3898, 0.412], ["Ge", 0.3615, 0.132, 0.413], ["Ge", 0.1169, 0.8842, 0.4122], ["Ge", 0.3792, 0.6297, 0.4115], ["Ge", 0.6266, 0.3842, 0.416], ["Ge", 0.8631, 0.1424, 0.4137], ["Ge", 0.6241, 0.8834, 0.4107], ["Ge", 0.8762, 0.64, 0.4175], ["Ge", 0.0047, 0.2553, 0.3693], ["Ge", 0.2473, 0.0018, 0.3667], ["Ge", 0.9987, 0.7538, 0.367], ["Ge", 0.2588, 0.5054, 0.365], ["Ge", 0.4995, 0.2545, 0.3691], ["Ge", 0.7552, 0.0061, 0.3663], ["Ge", 0.503, 0.7532, 0.3666], ["Ge", 0.7551, 0.506, 0.3699], ["Ge", 0.125, 0.125, 0.3207], ["Ge", 0.375, 0.375, 0.3207], ["Ge", 0.125, 0.625, 0.3207], ["Ge", 0.375, 0.875, 0.3207], ["Ge", 0.625, 0.125, 0.3207], ["Ge", 0.875, 0.375, 0.3207], ["Ge", 0.625, 0.625, 0.3207], ["Ge", 0.875, 0.875, 0.3207], ["Ge", 0.0, 0.0, 0.2749], ["Ge", 0.25, 0.25, 0.2749], ["Ge", 0.0, 0.5, 0.2749], ["Ge", 0.25, 0.75, 0.2749], ["Ge", 0.5, 0.0, 0.2749], ["Ge", 0.75, 0.25, 0.2749], ["Ge", 0.5, 0.5, 0.2749], ["Ge", 0.75, 0.75, 0.2749], ["Ge", 0.125, 0.375, 0.2291], ["Ge", 0.375, 0.125, 0.2291], ["Ge", 0.125, 0.875, 0.2291], ["Ge", 0.375, 0.625, 0.2291], ["Ge", 0.625, 0.375, 0.2291], ["Ge", 0.875, 0.125, 0.2291], ["Ge", 0.625, 0.875, 0.2291], ["Ge", 0.875, 0.625, 0.2291], ["Ge", 0.0, 0.25, 0.1832], ["Ge", 0.25, 0.0, 0.1832], ["Ge", 0.0, 0.75, 0.1832], ["Ge", 0.25, 0.5, 0.1832], ["Ge", 0.5, 0.25, 0.1832], ["Ge", 0.75, 0.0, 0.1832], ["Ge", 0.5, 0.75, 0.1832], ["Ge", 0.75, 0.5, 0.1832], ["Ge", 0.125, 0.125, 0.1374], ["Ge", 0.375, 0.375, 0.1374], ["Ge", 0.125, 0.625, 0.1374], ["Ge", 0.375, 0.875, 0.1374], ["Ge", 0.625, 0.125, 0.1374], ["Ge", 0.875, 0.375, 0.1374], ["Ge", 0.625, 0.625, 0.1374], ["Ge", 0.875, 0.875, 0.1374], ["Ge", 0.0006, 0.0021, 0.087], ["Ge", 0.2491, 0.2458, 0.0898], ["Ge", 0.0096, 0.4918, 0.0916], ["Ge", 0.2518, 0.7452, 0.0904], ["Ge", 0.5056, 0.9956, 0.0902], ["Ge", 0.755, 0.2424, 0.0892], ["Ge", 0.4978, 0.5046, 0.0917], ["Ge", 0.7456, 0.7537, 0.0916], ["Ge", 0.1329, 0.3726, 0.0409], ["Ge", 0.3738, 0.1137, 0.0459], ["Ge", 0.1245, 0.8633, 0.0429], ["Ge", 0.3908, 0.6388, 0.0434], ["Ge", 0.6221, 0.3736, 0.0494], ["Ge", 0.8891, 0.1374, 0.0363], ["Ge", 0.6321, 0.8789, 0.0402], ["Ge", 0.8782, 0.623, 0.0542], ["Ge", 0.0111, 0.2756, 0.9828], ["Ge", 0.2794, 0.9597, 0.9991], ["Ge", 0.9774, 0.7455, 0.0015], ["Ge", 0.2836, 0.4886, 0.9999], ["Ge", 0.4805, 0.2659, 0.0055], ["Ge", 0.7824, 0.9792, 0.9919], ["Ge", 0.5115, 0.7623, 0.9861], ["Ge", 0.7687, 0.4886, 0.0097], ["O", 0.5568, 0.7439, 0.6621], ["O", 0.0873, 0.8519, 0.6313], ["O", 0.6919, 0.4053, 0.6126], ["O", 0.5827, 0.1528, 0.5896], ["O", 0.2151, 0.2296, 0.7925], ["O", 0.6216, 0.1336, 0.4741], ["Ti", 0.3591, 0.9141, 0.5391], ["Ti", 0.8815, 0.5157, 0.6983], ["Zr", 0.3619, 0.4798, 0.7892], ["O", 0.8794, 0.3948, 0.9862], ["O", 0.8647, 0.2083, 0.7266], ["O", 0.7215, 0.053, 0.6604], ["O", 0.9259, 0.8518, 0.57], ["Zr", 0.5709, 0.6879, 0.5444], ["O", 0.0286, 0.3588, 0.9331], ["O", 0.2501, 0.5229, 0.9453], ["O", 0.4136, 0.2939, 0.5779], ["Ti", 0.133, 0.5757, 0.7253], ["O", 0.936, 0.0633, 0.8874], ["Ti", 0.5303, 0.2253, 0.7735], ["O", 0.6667, 0.3272, 0.7837], ["O", 0.7138, 0.9446, 0.8547], ["Ti", 0.7842, 0.0755, 0.881], ["O", 0.1445, 0.2453, 0.5038], ["O", 0.6965, 0.2217, 0.8864], ["Zr", 0.6261, 0.5497, 0.9129], ["O", 0.6633, 0.8499, 0.7216], ["O", 0.2371, 0.6945, 0.7115], ["O", 0.2382, 0.451, 0.7352], ["O", 0.2648, 0.0003, 0.8679], ["O", 0.0736, 0.1184, 0.585], ["O", 0.8073, 0.1578, 0.8231], ["O", 0.2027, 0.8909, 0.7818], ["O", 0.0013, 0.6536, 0.9547], ["O", 0.3356, 0.0353, 0.5826], ["O", 0.8478, 0.7832, 0.902], ["Ti", 0.0924, 0.9382, 0.6827], ["O", 0.9879, 0.498, 0.7461], ["Ti", 0.072, 0.4928, 0.5563], ["O", 0.9644, 0.3458, 0.8225], ["O", 0.6671, 0.6522, 0.5927], ["O", 0.9042, 0.7283, 0.7966], ["Zr", 0.5142, 0.2165, 0.528], ["O", 0.0139, 0.4845, 0.5025], ["Ti", 0.5377, 0.2207, 0.905], ["O", 0.4777, 0.2158, 0.8268], ["Zr", 0.6309, 0.5481, 0.6448], ["O", 0.5442, 0.5762, 0.7137], ["O", 0.0157, 0.6225, 0.5789], ["O", 0.8405, 0.923, 0.7677], ["Ti", 0.8486, 0.3845, 0.6181], ["O", 0.4538, 0.8048, 0.5627], ["O", 0.0244, 0.0303, 0.5094], ["O", 0.6456, 0.3198, 0.5151], ["O", 0.8513, 0.899, 0.4797], ["O", 0.39, 0.1261, 0.7469], ["Zr", 0.2729, 0.2657, 0.7239], ["O", 0.2906, 0.4312, 0.8434], ["O", 0.8471, 0.2229, 0.6259], ["Ti", 0.5031, 0.6835, 0.8377], ["Ti", 0.8047, 0.9234, 0.5443], ["O", 0.0116, 0.0734, 0.792], ["Ti", 0.5385, 0.74, 0.7206], ["O", 0.3602, 0.258, 0.9001], ["O", 0.4122, 0.8393, 0.7366], ["O", 0.4804, 0.0116, 0.666], ["Ti", 0.004, 0.7617, 0.899], ["O", 0.2442, 0.9946, 0.6917], ["O", 0.1052, 0.2429, 0.708], ["Zr", 0.7856, 0.3379, 0.8354], ["Zr", 0.9253, 0.497, 0.9269], ["O", 0.0275, 0.6164, 0.679], ["Zr", 0.9586, 0.7134, 0.63], ["Ti", 0.7331, 0.1081, 0.607], ["Zr", 0.9961, 0.2045, 0.536], ["O", 0.4342, 0.3473, 0.7506], ["O", 0.0739, 0.8729, 0.9329], ["O", 0.4495, 0.5891, 0.8818], ["Ti", 0.2666, 0.7589, 0.7643], ["O", 0.2708, 0.0199, 0.9466], ["O", 0.8312, 0.0824, 0.555], ["Zr", 0.6598, 0.5081, 0.7608], ["O", 0.3861, 0.3736, 0.98], ["Ti", 0.3894, 0.9932, 0.7135], ["Zr", 0.0209, 0.8916, 0.7903], ["Zr", 0.4013, 0.9261, 0.9063], ["Zr", 0.4183, 0.1375, 0.6226], ["Ti", 0.3895, 0.4528, 0.57], ["O", 0.6964, 0.9376, 0.5898], ["O", 0.1562, 0.6552, 0.477], ["O", 0.945, 0.3825, 0.668], ["O", 0.3592, 0.8452, 0.4807], ["Zr", 0.9689, 0.5677, 0.8089], ["O", 0.7446, 0.994, 0.9349], ["O", 0.0348, 0.8522, 0.7249], ["O", 0.2063, 0.8707, 0.5423], ["O", 0.7915, 0.6434, 0.7288], ["O", 0.9995, 0.5907, 0.8734], ["O", 0.3744, 0.6619, 0.7933], ["O", 0.7995, 0.5058, 0.8036], ["O", 0.0532, 0.8336, 0.8502], ["O", 0.5635, 0.8433, 0.9336], ["Ti", 0.7678, 0.7697, 0.7631], ["O", 0.3744, 0.8447, 0.972], ["O", 0.5392, 0.3937, 0.9071], ["O", 0.8634, 0.8455, 0.9875], ["O", 0.5529, 0.1958, 0.9616], ["O", 0.5385, 0.6222, 0.9627], ["O", 0.7839, 0.4502, 0.8878], ["O", 0.8273, 0.806, 0.6532], ["O", 0.4843, 0.068, 0.8897], ["O", 0.4697, 0.5338, 0.5219], ["O", 0.6238, 0.705, 0.7821], ["O", 0.4425, 0.82, 0.855], ["O", 0.8344, 0.563, 0.6405], ["Zr", 0.7908, 0.0911, 0.7644], ["O", 0.87, 0.2545, 0.4937], ["O", 0.3372, 0.2348, 0.6658], ["Ti", 0.7007, 0.8408, 0.8981], ["O", 0.6203, 0.6412, 0.4774], ["O", 0.5292, 0.5086, 0.8072], ["Zr", 0.1053, 0.0386, 0.9121], ["O", 0.0677, 0.139, 0.9622], ["O", 0.6208, 0.1011, 0.7551], ["O", 0.4695, 0.5228, 0.6122], ["O", 0.132, 0.1832, 0.8664], ["O", 0.6497, 0.6902, 0.8715], ["O", 0.6942, 0.8067, 0.5182], ["Zr", 0.0801, 0.951, 0.5725], ["Ti", 0.9649, 0.2135, 0.683], ["O", 0.9934, 0.0559, 0.6712], ["O", 0.4549, 0.0389, 0.51], ["O", 0.7622, 0.5635, 0.9579], ["Ti", 0.0642, 0.2125, 0.815], ["O", 0.2329, 0.4805, 0.5663], ["O", 0.1343, 0.6428, 0.7813], ["Zr", 0.3572, 0.4413, 0.9038], ["Zr", 0.3127, 0.1609, 0.849], ["Zr", 0.6766, 0.8813, 0.6537], ["O", 0.7306, 0.4476, 0.7016], ["O", 0.3893, 0.3044, 0.4906], ["O", 0.9704, 0.3708, 0.5748]]}, "structure_after_r2scan": {"lattice_angstrom": [[11.361, 0.0, 0.0], [0.0, 11.361, 0.0], [0.0, 0.0, 30.999]], "sites_fractional": [["Ge", 0.9667, 0.9775, 0.4571], ["Ge", 0.257, 0.2615, 0.4674], ["Ge", 0.047, 0.5425, 0.4544], ["Ge", 0.2434, 0.7521, 0.4507], ["Ge", 0.5127, 0.0154, 0.4528], ["Ge", 0.7331, 0.2428, 0.4697], ["Ge", 0.5088, 0.5207, 0.4556], ["Ge", 0.7328, 0.7415, 0.4622], ["Ge", 0.1412, 0.3837, 0.4138], ["Ge", 0.3637, 0.1269, 0.4141], ["Ge", 0.1124, 0.8771, 0.4109], ["Ge", 0.3744, 0.6296, 0.409], ["Ge", 0.6282, 0.3726, 0.4167], ["Ge", 0.8651, 0.1345, 0.4153], ["Ge", 0.6268, 0.8712, 0.4123], ["Ge", 0.8763, 0.6287, 0.4168], ["Ge", 0.003, 0.2513, 0.3694], ["Ge", 0.2451, 0.9996, 0.3668], ["Ge", 0.9945, 0.7483, 0.3659], ["Ge", 0.255, 0.5017, 0.3642], ["Ge", 0.4979, 0.2515, 0.3686], ["Ge", 0.7537, 0.0018, 0.3669], ["Ge", 0.5019, 0.752, 0.3652], ["Ge", 0.7508, 0.5002, 0.369], ["Ge", 0.125, 0.125, 0.3207], ["Ge", 0.375, 0.375, 0.3207], ["Ge", 0.125, 0.625, 0.3207], ["Ge", 0.375, 0.875, 0.3207], ["Ge", 0.625, 0.125, 0.3207], ["Ge", 0.875, 0.375, 0.3207], ["Ge", 0.625, 0.625, 0.3207], ["Ge", 0.875, 0.875, 0.3207], ["Ge", 0.0, 0.0, 0.2749], ["Ge", 0.25, 0.25, 0.2749], ["Ge", 0.0, 0.5, 0.2749], ["Ge", 0.25, 0.75, 0.2749], ["Ge", 0.5, 0.0, 0.2749], ["Ge", 0.75, 0.25, 0.2749], ["Ge", 0.5, 0.5, 0.2749], ["Ge", 0.75, 0.75, 0.2749], ["Ge", 0.125, 0.375, 0.2291], ["Ge", 0.375, 0.125, 0.2291], ["Ge", 0.125, 0.875, 0.2291], ["Ge", 0.375, 0.625, 0.2291], ["Ge", 0.625, 0.375, 0.2291], ["Ge", 0.875, 0.125, 0.2291], ["Ge", 0.625, 0.875, 0.2291], ["Ge", 0.875, 0.625, 0.2291], ["Ge", 0.0, 0.25, 0.1832], ["Ge", 0.25, 0.0, 0.1832], ["Ge", 0.0, 0.75, 0.1832], ["Ge", 0.25, 0.5, 0.1832], ["Ge", 0.5, 0.25, 0.1832], ["Ge", 0.75, 0.0, 0.1832], ["Ge", 0.5, 0.75, 0.1832], ["Ge", 0.75, 0.5, 0.1832], ["Ge", 0.125, 0.125, 0.1374], ["Ge", 0.375, 0.375, 0.1374], ["Ge", 0.125, 0.625, 0.1374], ["Ge", 0.375, 0.875, 0.1374], ["Ge", 0.625, 0.125, 0.1374], ["Ge", 0.875, 0.375, 0.1374], ["Ge", 0.625, 0.625, 0.1374], ["Ge", 0.875, 0.875, 0.1374], ["Ge", 0.9982, 0.0045, 0.0871], ["Ge", 0.2471, 0.2476, 0.0907], ["Ge", 0.0072, 0.4933, 0.0925], ["Ge", 0.2507, 0.7468, 0.0912], ["Ge", 0.5044, 0.9962, 0.0906], ["Ge", 0.7533, 0.2452, 0.0896], ["Ge", 0.4954, 0.5069, 0.0925], ["Ge", 0.7442, 0.7559, 0.0927], ["Ge", 0.1277, 0.3727, 0.0417], ["Ge", 0.3721, 0.1162, 0.0467], ["Ge", 0.1232, 0.8648, 0.0436], ["Ge", 0.3851, 0.6373, 0.0437], ["Ge", 0.62, 0.3779, 0.0502], ["Ge", 0.8821, 0.138, 0.0359], ["Ge", 0.6265, 0.8739, 0.0404], ["Ge", 0.8761, 0.626, 0.0552], ["Ge", 0.007, 0.2717, 0.9861], ["Ge", 0.2774, 0.9615, 0.0013], ["Ge", 0.9768, 0.7466, 0.003], ["Ge", 0.2774, 0.4878, 0.002], ["Ge", 0.4786, 0.2691, 0.0079], ["Ge", 0.7752, 0.9772, 0.9952], ["Ge", 0.5047, 0.7558, 0.9883], ["Ge", 0.7656, 0.493, 0.0116], ["O", 0.5006, 0.7686, 0.6582], ["O", 0.0785, 0.8316, 0.6321], ["O", 0.696, 0.3803, 0.6096], ["O", 0.5918, 0.1332, 0.5901], ["O", 0.1815, 0.2297, 0.7924], ["O", 0.6247, 0.1175, 0.4743], ["Ti", 0.365, 0.897, 0.5386], ["Ti", 0.8731, 0.497, 0.6988], ["Zr", 0.347, 0.4695, 0.7912], ["O", 0.8763, 0.3989, 0.9896], ["O", 0.8509, 0.1868, 0.728], ["O", 0.7171, 0.0097, 0.6555], ["O", 0.93, 0.8097, 0.5674], ["Zr", 0.5686, 0.6496, 0.5466], ["O", 0.0199, 0.3546, 0.9359], ["O", 0.2462, 0.5207, 0.947], ["O", 0.4266, 0.2791, 0.5808], ["Ti", 0.1215, 0.5621, 0.7272], ["O", 0.9268, 0.0624, 0.8967], ["Ti", 0.5168, 0.2111, 0.778], ["O", 0.6503, 0.3172, 0.7862], ["O", 0.7155, 0.947, 0.8568], ["Ti", 0.7775, 0.0749, 0.8864], ["O", 0.142, 0.2364, 0.505], ["O", 0.6871, 0.2196, 0.8866], ["Zr", 0.6209, 0.5477, 0.9139], ["O", 0.6556, 0.8143, 0.7126], ["O", 0.2277, 0.6807, 0.7139], ["O", 0.2282, 0.439, 0.7361], ["O", 0.2677, 0.022, 0.87], ["O", 0.0835, 0.0919, 0.5861], ["O", 0.8209, 0.1619, 0.8272], ["O", 0.1836, 0.8733, 0.7865], ["O", 0.9954, 0.6526, 0.9564], ["O", 0.3629, 0.0232, 0.5817], ["O", 0.8321, 0.7784, 0.9084], ["Ti", 0.0821, 0.9203, 0.6827], ["O", 0.9759, 0.4814, 0.747], ["Ti", 0.0757, 0.4633, 0.5547], ["O", 0.9518, 0.3526, 0.8249], ["O", 0.6591, 0.6668, 0.6039], ["O", 0.8914, 0.715, 0.7943], ["Zr", 0.5204, 0.1896, 0.5301], ["O", 0.0065, 0.4737, 0.503], ["Ti", 0.5291, 0.2132, 0.9079], ["O", 0.4649, 0.1989, 0.8317], ["Zr", 0.6363, 0.5196, 0.6405], ["O", 0.547, 0.5724, 0.7047], ["O", 0.0262, 0.584, 0.5838], ["O", 0.8186, 0.9087, 0.767], ["Ti", 0.8543, 0.3586, 0.617], ["O", 0.4644, 0.7785, 0.555], ["O", 0.0376, 0.008, 0.508], ["O", 0.6408, 0.3018, 0.5153], ["O", 0.8476, 0.889, 0.4799], ["O", 0.3713, 0.1183, 0.7516], ["Zr", 0.2596, 0.2548, 0.7238], ["O", 0.2895, 0.3991, 0.8457], ["O", 0.8452, 0.1985, 0.6265], ["Ti", 0.4943, 0.6803, 0.8376], ["Ti", 0.8115, 0.8877, 0.542], ["O", 0.9919, 0.0586, 0.7911], ["Ti", 0.5154, 0.7344, 0.7124], ["O", 0.3558, 0.2501, 0.9047], ["O", 0.3996, 0.8342, 0.7408], ["O", 0.4708, 0.0191, 0.6726], ["Ti", 0.99, 0.7603, 0.9008], ["O", 0.2307, 0.9814, 0.6947], ["O", 0.0937, 0.2225, 0.7075], ["Zr", 0.7707, 0.3359, 0.8374], ["Zr", 0.9187, 0.4941, 0.9292], ["O", 0.0168, 0.5976, 0.6805], ["Zr", 0.9563, 0.6915, 0.6288], ["Ti", 0.7388, 0.0748, 0.6051], ["Zr", 0.0001, 0.177, 0.5372], ["O", 0.4192, 0.3347, 0.7548], ["O", 0.0726, 0.869, 0.932], ["O", 0.441, 0.5795, 0.88], ["Ti", 0.2574, 0.7509, 0.7657], ["O", 0.2661, 0.0162, 0.9482], ["O", 0.8567, 0.0419, 0.5597], ["Zr", 0.6487, 0.4985, 0.7584], ["O", 0.3825, 0.3749, 0.9821], ["Ti", 0.3761, 0.987, 0.7168], ["Zr", 0.0016, 0.8774, 0.7895], ["Zr", 0.3965, 0.9267, 0.9082], ["Zr", 0.4225, 0.1312, 0.6244], ["Ti", 0.3919, 0.4223, 0.556], ["O", 0.691, 0.9142, 0.5824], ["O", 0.1481, 0.6478, 0.4775], ["O", 0.9367, 0.3603, 0.6688], ["O", 0.3396, 0.8426, 0.4809], ["Zr", 0.956, 0.5542, 0.8101], ["O", 0.7329, 0.9919, 0.9386], ["O", 0.0243, 0.8352, 0.7249], ["O", 0.2176, 0.8529, 0.5524], ["O", 0.7833, 0.6198, 0.7289], ["O", 0.9854, 0.5919, 0.8746], ["O", 0.3558, 0.6532, 0.7975], ["O", 0.7816, 0.498, 0.8039], ["O", 0.0229, 0.8355, 0.8514], ["O", 0.557, 0.8337, 0.936], ["Ti", 0.7532, 0.7535, 0.7603], ["O", 0.3722, 0.8479, 0.9753], ["O", 0.5342, 0.3913, 0.909], ["O", 0.8707, 0.8549, 0.9908], ["O", 0.5547, 0.2014, 0.9648], ["O", 0.5298, 0.6153, 0.9633], ["O", 0.7769, 0.4482, 0.8897], ["O", 0.8249, 0.7795, 0.6522], ["O", 0.5034, 0.054, 0.9], ["O", 0.4557, 0.5219, 0.5112], ["O", 0.6145, 0.6959, 0.7825], ["O", 0.4364, 0.8164, 0.8569], ["O", 0.8283, 0.5383, 0.6392], ["Zr", 0.7837, 0.0797, 0.7708], ["O", 0.8625, 0.2307, 0.5019], ["O", 0.3296, 0.227, 0.6672], ["Ti", 0.6901, 0.8396, 0.8994], ["O", 0.6172, 0.624, 0.4757], ["O", 0.5148, 0.5037, 0.8034], ["Zr", 0.1022, 0.0392, 0.9145], ["O", 0.074, 0.1381, 0.9656], ["O", 0.6112, 0.0875, 0.7633], ["O", 0.496, 0.5145, 0.5917], ["O", 0.1055, 0.181, 0.8664], ["O", 0.6395, 0.6882, 0.8721], ["O", 0.7135, 0.7585, 0.5204], ["Zr", 0.0746, 0.9267, 0.5719], ["Ti", 0.9524, 0.1911, 0.6841], ["O", 0.9799, 0.035, 0.6718], ["O", 0.4586, 0.0206, 0.5078], ["O", 0.7562, 0.5633, 0.9592], ["Ti", 0.0328, 0.2044, 0.8157], ["O", 0.2391, 0.4524, 0.5613], ["O", 0.1215, 0.6233, 0.7837], ["Zr", 0.3556, 0.4347, 0.9075], ["Zr", 0.2876, 0.186, 0.848], ["Zr", 0.6668, 0.8395, 0.6433], ["O", 0.7219, 0.4252, 0.7014], ["O", 0.3832, 0.2998, 0.501], ["O", 0.9794, 0.3413, 0.5758]]}, "definitions": "The barrier for holes is the channel's valence edge less the insulator's, and that for electrons is the insulator's conduction edge less the channel's. By our own rule, the glass's valence edge passes over one filled level for every 20 anions, which in oxides usually puts it 0.2 to 0.7 eV under the highest, and with nitrogen can put it further. Its conduction edge passes over up to as many empty levels that are spread over fewer than ten atoms.", "run_times": ["r²SCAN and HSE06 on the channel's crystal in our DFT code (8 atoms): 44 s on 16 vCPUs (Intel Xeon).", "melt, quench and vibrations of the glass with PET-MAD, 6 runs (102 atoms): 2,194 to 2,391 s each on 4 vCPUs (AMD EPYC).", "r²SCAN relaxation of the glass in our DFT code, 6 runs (102 atoms): 197 to 499 s each on 16 vCPUs (AMD EPYC, Intel Xeon).", "levels of the glass in our DFT code, once with HSE06 and twice with dielectric-dependent PBE0, 6 runs (102 atoms): 235 to 351 s each on 16 vCPUs (AMD EPYC, Intel Xeon).", "melt and quench of the insulator on the channel with PET-MAD, 10 runs (230 atoms): 621 to 3,960 s each on 16 vCPUs (AMD EPYC, Intel Xeon).", "r²SCAN relaxation of the stack in our DFT code, 10 runs (230 atoms): 264 to 500 s each on 16 vCPUs (AMD EPYC, Intel Xeon)."]}